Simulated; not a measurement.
{"formula": "Mg2Ge", "space_group": "Fm-3m", "property": "sound speeds, the Debye temperature, and rough estimates of the thermal conductivity", "method": {"name": "Christoffel's equation for sound, starting from the crystal as relaxed in rVV10", "program": "VASP 6.6.1", "run_in": "rVV10", "by_quantity": ["Debye temperature, longitudinal speed of sound, transverse speed of sound: rVV10, from the elastic constants"], "in_general": "The elastic constants, from strained cells in the ground state's own method, give the speeds and the Debye temperature. Cahill's model gives the conductivity of a glass, and Slack's formula a rough one for the crystal, with no scattering calculated and the anharmonicity guessed from Poisson's ratio. In our test on 51 measured crystals, with r²SCAN's elastic constants, Slack's was typically off by a factor of 2.6, either way. The ground state's own program gives the stresses. Our own scripts fit the elastic constants to them, and apply the published formulas."}, "structure": {"cell": {"a": 6.432}, "sites": [["Mg", "8c", 0.25, 0.25, 0.25], ["Ge", "4a", 0, 0, 0]], "relaxed_in": "rVV10", "starting_structure": "a measured one from the Crystallography Open Database"}, "values": {"longitudinal_sound_speed_of_a_polycrystal_in_km/s": 5.86, "shear_sound_speed_of_a_polycrystal_in_km/s": 3.7, "Debye_mean_of_the_sound_speeds_in_km/s": 4.07, "highest_sound_speed_in_any_direction_in_km/s": 5.87, "lowest_sound_speed_in_any_direction_in_km/s": 3.69, "acoustic_impedance_of_a_polycrystal_in_MRayl": 17.7, "Debye_temperature_from_the_elastic_constants_in_K": 431, "least_lattice_thermal_conductivity_at_300_K_by_Cahill's_model_in_W/(m_K)": 0.83, "lattice_thermal_conductivity_at_300_K_by_Slack's_formula_in_W/(m_K)": 35.3}, "notes_on_the_results": {"notes": ["Sound, from the elastic constants by VASP's rVV10: in a polycrystal 5.86 km/s lengthwise and 3.70 in shear, from a bulk modulus of 48.7 GPa, a shear modulus of 41.3 GPa and a density of 3.03 g/cm³. Its acoustic impedance is 17.7 MRayl.", "The three waves' speeds in km/s are 5.87, 3.69 and 3.69 along a. Over all directions they range from 3.69 to 5.87.", "Debye temperature: 431 K, from a mean speed of 4.07 km/s, which is over the single crystal's directions and weights the slowest waves most.", "Cahill's model gives 0.83 W/(m K) at 300 K for the conductivity that its lattice would have as a glass, which is roughly the least that it could have.", "Slack's formula gives 35 W/(m K) at 300 K, for 3 atoms in the primitive cell and a Grüneisen parameter of 1.17, which is only guessed from Poisson's ratio, 0.17. No scattering of phonons was calculated."]}, "run_times": {"this_calculation": ["The learned potential PET-OMat, finite-difference Hessian to precondition DFT's relaxation, 2 runs (3 atoms): 8 s each on 4 vCPUs (AMD EPYC).", "VASP, rVV10 relaxation in a fixed cell for the elastic constants, 2 runs (3 atoms, 16×16×16 k-mesh, 2 steps): 3.9 min each on 16 vCPUs (AMD EPYC).", "Together these used 2.1 vCPU-hours."]}}